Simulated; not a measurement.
{"material": "amorphous SiO₂/largely crystalline HfO₂ with an oxide layer of 50% Tm and 50% Zr", "family": "dipole layers between amorphous silica and largely crystalline hafnia", "design": {"dopant": "Tm", "codopant": "Zr", "share": 50}, "added_cations_1e14_per_cm2": {"Tm": 3.63, "Zr": 3.63}, "method": "Learned potentials made this structure. NEP89 quenched the two films, and PET-MAD relaxed them, and then, with every mass set to 25 u, melted the middle of the stack at 5000 K, held it at 3200 K for 4.5 ps, cooled it to 1400 K in 9 ps and then to 100 K, and relaxed it. r²SCAN in our DFT code at 500 eV (PAW, Γ point, dipole correction) then relaxed it for up to 12 steps, towards 0.12 eV/Å. Atoms tagged 0 stayed where the potentials put them, and those tagged 2 moved as one body. The undoped stacks' and crystalline oxides' values were calculated beforehand in our DFT code, with the same PAW files. A threshold shift is the vacuum step of a blank, which is the same stack with a layer of HfO₂, less this stack's. The learned potential is poor for open 4f shells, so it melted Lu in place of Tm, and only the DFT relaxation tells the two apart. There Tm is trivalent, with its 4f electrons held in the core, so their levels are left out of the gap.", "check_against_measurements": "This method missed its check: for six elements, differences between mean shifts were 0.32 V off, where 0.25 was allowed and predicting no change gives 0.44. That supports a large change's direction, and not its size. The other quantities are unchecked. No measured shift was compared for Tm. No measured shift was compared for Zr.", "limits": "There is no silicon channel, gate metal or fixed charge, and the layer was put at the interface by hand. The potentials have no explicit long-range electrostatics. PET-MAD's energies favour large dipoles more than r²SCAN's do, so it probably exaggerates differences between layers. The slab's free faces can set its gap. The melt's height is fixed by an assumed volume for each oxide, which the added thickness mostly repeats.", "note": "This is one small glass. Its step scatters from glass to glass by 0.6 to 1.2 V, depending on the layer, so only the mean of many is a prediction. A state's shares are as our DFT code divides it among the atoms, and another division would give other shares.", "caution": "Some of these results are doubtful; see the notes after them.", "zero_of_the_shifts": "The blank only adds HfO₂ to HfO₂, which should shift nothing, yet its vacuum step lies 0.26 ± 0.05 V from that of the stack with no layer, for an unknown cause. So the zero of these shifts is unsure by about that much, and those from the blank were mostly more negative than the measured ones. This layer's mean shift is negative from the blank and positive from the stack with no layer, so the calculation doesn't show which way it moves a threshold.", "threshold_shift_of_all_cells_V": {"mean": -0.135, "standard_error": 0.071, "cells": 128, "mean_from_the_stack_with_no_layer": 0.13}, "r2SCAN": {"vacuum_step_hafnia_less_silica_eV": -0.407, "slab_gap_eV": 4.355, "highest_filled_state_shares": {"O": 0.95, "Si": 0.0, "Hf": 0.04, "Tm": 0.0, "Zr": 0.0}, "lowest_empty_state_shares": {"O": 0.39, "Si": 0.0, "Hf": 0.6, "Tm": 0.0, "Zr": 0.01}, "threshold_shift_V": -1.219, "largest_force_left_eV_per_angstrom": 0.111, "dopants": {"Tm": {"effective_coordination_number": 5.17, "oxygen_bond_angstrom": 2.195, "share_of_its_oxygens_on_Si": 0.53, "share_of_its_oxygens_on_Hf": 0.35}, "Zr": {"effective_coordination_number": 4.95, "oxygen_bond_angstrom": 2.055, "share_of_its_oxygens_on_Si": 0.26, "share_of_its_oxygens_on_Hf": 0.58}}, "Si_O_Si_bridges": 42, "oxygens_on_one_Si": 12, "O_O_bonds": 0}, "structure_from_the_learned_potentials": {"cell_angstrom": [10.5, 10.5, 29.0], "elements": "O Si O O O O O O O O O O O Si Si Si O O Si Si O O O O Si Si O Si Si O Si O Si O O O O Si O Si Si O O O Si O O O O O Si O O O O O O O Si O Si O Si O O Si Si Si Si O O O O Hf O O O Hf O O O Hf O O Hf O O Hf Hf O O Hf O O O O Hf O O O O Hf Hf O Hf O Hf Hf O Hf O O O Hf O O Hf O O Hf O O O Hf Hf O Hf O O O O Hf Hf O O Hf O O O O O Hf O O Tm O Zr O Zr O Tm O Zr O O O O O O O Tm O Tm Zr O O", "tags": "1001100011101111001100100000111001101100011111010110100111100001110011001211212221112211222111111221212222212112122211212211211122122112211122211111111111111111111111", "positions_angstrom": [[8.776, 10.325, 14.241], [8.002, 7.991, 6.049], [7.133, 3.147, 7.42], [7.777, 6.643, 9.653], [5.064, 5.828, 10.099], [8.863, 3.274, 5.512], [6.727, 7.056, 5.662], [1.797, 2.548, 8.499], [9.335, 3.952, 14.839], [5.987, 4.498, 12.901], [2.591, 6.213, 11.076], [3.029, 1.208, 6.585], [1.112, 9.225, 11.338], [6.272, 1.083, 10.876], [9.869, 3.375, 12.108], [4.512, 4.387, 13.619], [7.755, 9.486, 5.387], [6.931, 1.698, 5.163], [3.428, 5.455, 9.913], [4.603, 8.639, 12.193], [6.109, 5.636, 7.795], [7.339, 0.576, 7.524], [10.384, 2.957, 10.592], [2.779, 5.827, 8.401], [5.842, 5.8, 6.208], [6.678, 1.872, 8.29], [9.803, 2.257, 7.968], [6.895, 0.259, 5.965], [4.944, 9.205, 9.417], [8.865, 2.237, 12.852], [0.353, 3.36, 14.798], [10.271, 7.116, 8.18], [10.006, 3.238, 6.649], [4.502, 10.165, 12.71], [9.56, 10.432, 11.881], [5.298, 10.439, 5.967], [3.632, 3.231, 12.904], [3.582, 2.7, 11.378], [10.113, 4.796, 7.095], [2.876, 5.554, 6.801], [8.895, 7.682, 8.839], [7.175, 1.974, 9.823], [8.892, 4.652, 12.284], [5.984, 10.256, 10.012], [10.35, 9.879, 10.559], [2.238, 7.267, 18.163], [8.03, 8.326, 7.634], [3.361, 3.88, 10.281], [1.516, 6.285, 6.216], [3.184, 8.108, 12.854], [8.475, 0.651, 12.884], [4.183, 9.732, 8.133], [5.006, 2.003, 11.121], [0.881, 2.665, 6.0], [4.234, 6.1, 6.077], [9.367, 8.796, 9.891], [3.606, 5.714, 13.491], [3.993, 8.766, 10.633], [2.534, 6.604, 12.675], [3.01, 3.944, 6.608], [10.464, 6.344, 6.756], [6.355, 4.455, 5.393], [4.367, 0.51, 7.17], [0.652, 3.47, 13.154], [0.302, 0.549, 9.573], [6.188, 6.492, 9.123], [2.219, 2.569, 6.919], [7.271, 3.165, 5.807], [0.353, 2.132, 9.224], [5.733, 7.97, 8.811], [9.401, 7.14, 5.75], [5.075, 1.674, 8.073], [6.479, 1.901, 14.437], [9.237, 10.207, 23.409], [0.806, 4.849, 19.243], [9.323, 7.804, 18.336], [5.737, 8.743, 22.016], [7.554, 3.591, 18.245], [2.237, 0.966, 21.829], [2.238, 3.492, 22.017], [7.488, 1.0, 23.785], [7.423, 3.65, 14.306], [2.597, 9.892, 18.363], [0.527, 7.289, 20.196], [7.486, 7.625, 22.305], [3.986, 6.251, 23.777], [0.384, 9.683, 16.833], [5.82, 1.001, 19.674], [2.238, 10.208, 23.41], [3.988, 9.059, 23.837], [9.235, 0.961, 21.826], [7.374, 8.81, 18.724], [7.504, 10.215, 20.146], [6.114, 5.099, 17.746], [1.002, 4.413, 15.874], [7.493, 2.241, 20.087], [6.174, 6.586, 16.365], [3.988, 1.001, 23.78], [2.238, 8.742, 22.018], [3.999, 4.889, 19.666], [5.738, 6.218, 21.824], [2.377, 5.994, 19.77], [3.987, 2.376, 22.31], [9.237, 3.486, 22.021], [5.737, 4.96, 23.406], [7.484, 3.811, 23.835], [3.986, 7.627, 22.307], [4.04, 8.378, 18.142], [7.486, 9.059, 23.832], [5.359, 2.286, 16.018], [7.263, 3.429, 16.245], [0.488, 3.808, 23.835], [5.457, 9.853, 18.569], [5.738, 10.21, 23.409], [9.239, 8.738, 22.017], [0.484, 6.249, 23.785], [9.178, 0.94, 19.642], [5.874, 7.391, 18.381], [9.241, 6.21, 21.824], [0.722, 8.637, 18.521], [2.232, 6.215, 21.827], [3.988, 3.81, 23.835], [1.773, 2.085, 17.911], [9.259, 6.132, 19.597], [0.487, 7.621, 22.311], [9.944, 7.908, 15.249], [5.739, 5.867, 19.713], [7.352, 5.864, 14.681], [0.488, 9.058, 23.837], [7.487, 6.252, 23.777], [4.471, 7.557, 16.335], [2.237, 4.959, 23.408], [7.486, 2.374, 22.311], [8.504, 10.352, 17.877], [3.958, 1.715, 20.135], [0.488, 2.373, 22.309], [5.737, 3.493, 22.015], [3.985, 7.489, 20.104], [5.934, 2.152, 18.008], [0.348, 10.173, 19.724], [5.74, 0.967, 21.828], [9.237, 4.958, 23.409], [0.485, 0.998, 23.781], [9.277, 2.385, 18.138], [1.897, 0.598, 16.163], [4.825, 4.079, 15.177], [8.981, 9.418, 16.107], [9.138, 4.96, 17.904], [0.363, 3.597, 17.735], [5.891, 7.774, 12.324], [9.691, 6.054, 14.351], [1.058, 6.723, 13.272], [2.534, 10.366, 12.398], [0.421, 2.153, 20.216], [8.942, 7.376, 12.816], [7.061, 0.559, 12.159], [0.45, 1.938, 15.475], [7.521, 4.878, 19.897], [2.438, 1.565, 11.352], [7.595, 7.381, 20.195], [10.455, 8.736, 13.328], [3.883, 1.078, 15.877], [7.293, 6.268, 12.32], [2.065, 1.052, 19.625], [1.525, 10.24, 14.023], [7.355, 8.258, 16.542]]}, "structure_after_r2SCAN": {"cell_angstrom": [10.5, 10.5, 29.0], "elements": "O Si O O O O O O O O O O O Si Si Si O O Si Si O O O O Si Si O Si Si O Si O Si O O O O Si O Si Si O O O Si O O O O O Si O O O O O O O Si O Si O Si O O Si Si Si Si O O O O Hf O O O Hf O O O Hf O O Hf O O Hf Hf O O Hf O O O O Hf O O O O Hf Hf O Hf O Hf Hf O Hf O O O Hf O O Hf O O Hf O O O Hf Hf O Hf O O O O Hf Hf O O Hf O O O O O Hf O O Tm O Zr O Zr O Tm O Zr O O O O O O O Tm O Tm Zr O O", "tags": "1001100011101111001100100000111001101100011111010110100111100001110011001211212221112211222111111221212222212112122211212211211122122112211122211111111111111111111111", "positions_angstrom": [[8.952, 10.292, 14.151], [8.002, 7.991, 6.049], [7.133, 3.147, 7.42], [7.797, 6.636, 9.632], [5.09, 5.818, 10.094], [8.863, 3.274, 5.512], [6.727, 7.056, 5.662], [1.797, 2.548, 8.499], [9.534, 3.902, 14.782], [6.074, 4.44, 12.946], [2.655, 6.132, 11.081], [3.029, 1.208, 6.585], [1.202, 9.156, 11.187], [6.354, 1.042, 10.846], [9.977, 3.38, 12.041], [4.576, 4.266, 13.602], [7.755, 9.486, 5.387], [6.931, 1.698, 5.163], [3.472, 5.421, 9.886], [4.739, 8.62, 12.173], [6.109, 5.636, 7.795], [7.339, 0.576, 7.524], [10.434, 2.945, 10.531], [2.779, 5.827, 8.401], [5.842, 5.8, 6.208], [6.678, 1.872, 8.29], [9.803, 2.257, 7.968], [6.895, 0.259, 5.965], [4.982, 9.206, 9.396], [9.036, 2.209, 12.795], [0.569, 3.361, 14.665], [10.271, 7.116, 8.18], [10.006, 3.238, 6.649], [4.621, 10.14, 12.681], [9.705, 10.433, 11.822], [5.298, 10.439, 5.967], [3.674, 3.198, 12.782], [3.644, 2.66, 11.268], [10.113, 4.796, 7.095], [2.876, 5.554, 6.801], [8.895, 7.682, 8.839], [7.216, 1.98, 9.802], [8.911, 4.579, 12.222], [6.066, 10.234, 9.949], [10.421, 9.85, 10.484], [2.523, 7.431, 17.978], [8.03, 8.326, 7.634], [3.462, 3.828, 10.157], [1.516, 6.285, 6.216], [3.357, 8.021, 12.821], [8.608, 0.637, 12.829], [4.183, 9.732, 8.133], [5.066, 1.928, 11.084], [0.881, 2.665, 6.0], [4.234, 6.1, 6.077], [9.36, 8.805, 9.872], [3.728, 5.637, 13.499], [4.033, 8.813, 10.631], [2.674, 6.534, 12.678], [3.01, 3.944, 6.608], [10.464, 6.344, 6.756], [6.355, 4.455, 5.393], [4.367, 0.51, 7.17], [0.782, 3.597, 13.011], [0.339, 0.512, 9.476], [6.206, 6.486, 9.127], [2.219, 2.569, 6.919], [7.271, 3.165, 5.807], [0.372, 2.105, 9.194], [5.726, 7.95, 8.788], [9.401, 7.14, 5.75], [5.075, 1.674, 8.073], [6.772, 1.824, 14.325], [9.52, 10.398, 23.221], [1.041, 5.064, 19.121], [9.602, 7.971, 18.165], [6.02, 8.935, 21.828], [7.792, 3.739, 18.056], [2.52, 1.158, 21.641], [2.521, 3.683, 21.829], [7.771, 1.192, 23.597], [7.644, 3.595, 14.158], [2.86, 10.039, 18.242], [0.812, 7.481, 20.023], [7.769, 7.816, 22.117], [4.268, 6.442, 23.589], [0.686, 9.779, 16.677], [6.091, 1.152, 19.526], [2.521, 10.4, 23.222], [4.271, 9.25, 23.649], [9.518, 1.152, 21.638], [7.62, 8.975, 18.587], [7.788, 10.379, 19.998], [6.388, 5.26, 17.584], [1.204, 4.404, 15.757], [7.77, 2.412, 19.905], [6.446, 6.757, 16.227], [4.27, 1.192, 23.592], [2.52, 8.933, 21.83], [4.27, 5.066, 19.49], [6.021, 6.409, 21.636], [2.665, 6.183, 19.595], [4.27, 2.567, 22.122], [9.52, 3.678, 21.833], [6.02, 5.152, 23.218], [7.767, 4.002, 23.647], [4.269, 7.819, 22.119], [4.309, 8.552, 17.936], [7.769, 9.25, 23.644], [5.608, 2.165, 15.912], [7.388, 3.511, 16.075], [0.772, 3.999, 23.647], [5.728, 10.003, 18.44], [6.021, 10.401, 23.221], [9.522, 8.929, 21.829], [0.768, 6.44, 23.597], [9.444, 1.104, 19.465], [6.12, 7.553, 18.221], [9.524, 6.402, 21.636], [1.021, 8.807, 18.397], [2.514, 6.407, 21.639], [4.271, 4.002, 23.647], [2.027, 2.177, 17.663], [9.538, 6.292, 19.402], [0.77, 7.813, 22.123], [10.174, 7.941, 15.194], [6.015, 6.03, 19.544], [7.549, 5.91, 14.587], [0.771, 9.249, 23.649], [7.77, 6.443, 23.589], [4.746, 7.704, 16.147], [2.52, 5.151, 23.22], [7.769, 2.565, 22.123], [8.789, 10.503, 17.738], [4.231, 1.895, 19.95], [0.771, 2.564, 22.121], [6.02, 3.684, 21.827], [4.244, 7.672, 19.924], [6.196, 2.281, 17.88], [0.622, 10.374, 19.56], [6.023, 1.158, 21.64], [9.52, 5.15, 23.221], [0.768, 1.19, 23.593], [9.521, 2.53, 17.935], [2.204, 0.619, 15.972], [4.731, 3.785, 15.127], [9.27, 9.497, 16.024], [9.409, 5.104, 17.71], [0.628, 3.718, 17.69], [6.053, 7.797, 12.153], [9.886, 6.052, 14.396], [1.206, 6.695, 13.271], [2.674, 10.306, 12.185], [0.708, 2.386, 19.973], [9.13, 7.305, 12.771], [7.209, 0.513, 12.075], [0.777, 1.877, 15.109], [7.803, 5.045, 19.71], [2.495, 1.534, 11.192], [7.862, 7.543, 20.016], [10.616, 8.708, 13.226], [4.275, 0.788, 15.864], [7.431, 6.254, 12.342], [2.349, 1.23, 19.426], [1.74, 10.179, 13.835], [7.605, 8.409, 16.416]]}, "notes_on_the_results": {"known_limit": "Where our DFT code holds a lanthanide's 4f shell in the core, it uses pslibrary's PAW files with an added f projector. That projector was set by agreement with VASP, so a repeat in VASP isn't wholly independent. "}, "run_times": ["melt and quench of 2 cells with the learned potential PET-MAD, 64 runs (166 atoms): 2,627 to 6,850 s each on 4 vCPUs (AMD EPYC, Intel Xeon).", "r²SCAN relaxation in our DFT code, 128 runs (166 atoms): 137 to 1,995 s each on 16 vCPUs (AMD EPYC, Intel Xeon).", "HSE06 single point in our DFT code, 4 runs (166 atoms): 693 to 1,357 s each on 16 vCPUs (AMD EPYC, Intel Xeon)."]}